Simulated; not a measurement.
{"formula": "K3Ti(O2)2F3", "space_group": "Cmcm", "property": "Bader charges", "method": {"name": "r²SCAN, with Bader's analysis of the density", "program": "our DFT code", "known_error": "In our tests on over 100 crystals, our DFT code's and VASP's mean charges of an element differed by 0.01 e in the median, and by about 0.3 e at most, in perchlorates, where our DFT code's match a calculation with all the electrons."}, "notes": ["A Bader charge is not an oxidation state: in a salt it's usually smaller, and in an alloy it also counts how the atoms share the space.", "Our own script averages the atoms' charges, and gives any maximum of the density on a bond between two like atoms of a non-metal or metalloid to those atoms.", "The remaining notes are on the crystal's structure and ground state.", "In a wide-gap oxide of Ti, V, Nb, Ta, Mo or W, the gap in r²SCAN is typically 0 to 15% below the measured edge of absorption, by our tests."], "structure": {"cell": {"a": 9.348, "b": 8.199, "c": 8.837}, "sites": [["K", "4c", 0, 0.2018, 0.25], ["K", "8e", 0.2983, 0, 0], ["Ti", "4c", 0, 0.7608, 0.25], ["O", "8g", 0.1445, 0.9246, 0.25], ["O", "8g", 0.2111, 0.7627, 0.25], ["F", "4c", 0, 0.5191, 0.25], ["F", "8f", 0, 0.2613, 0.5319]], "relaxed_in": "r²SCAN", "starting_structure": "a measured one from the Crystallography Open Database"}, "values": {"mean_charges_e": {"K": 0.89, "Ti": 2.33, "O": -0.66, "F": -0.79}, "mean_basin_volumes_Å3": {"K": 19.1, "Ti": 6.7, "O": 14.5, "F": 15.6}}, "ground_state": {"method": "r²SCAN", "program": "our DFT code", "energy_above_hull_meV_per_atom": 68, "magnetic_order": "none"}, "notes_on_the_results": {"notes": ["The remaining notes are on the crystal's structure and ground state.", "The crystal's relaxation began in space group Cmc2_1 with 22 atoms in the primitive cell, and ended within 0.03 Å of the higher symmetry of space group Cmcm."]}, "run_times": {"this_property": ["Our DFT code, r²SCAN single point with Bader charges (22 atoms, 108 k-points): 24 s on 4 vCPUs (AMD EPYC)."]}}